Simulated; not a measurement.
{"formula": "SrF2", "space_group": "Fm-3m", "property": "the electronic and static permittivities, Born charges and optical vibrations at Γ", "method": {"name": "the dielectric response, starting from the crystal as relaxed in PBE0", "program": "our DFT code", "run_in": "PBE0", "as_run": ["Our DFT code calculated the response to a field and the vibrations at Γ by perturbation theory in PBE0, for the relaxed crystal."], "by_quantity": ["birefringence: PBE0, of the electrons alone, at long wavelengths; in size", "refractive index: PBE0, of the electrons alone, at long wavelengths"], "in_general": "Perturbation theory gives the electronic permittivity and, except in most magnets, the Born charges. Where it can't take the ground state's functional, another stands in. Harmonic vibrations give the ions' part. Against measurements, r²SCAN's electronic permittivity was typically 5% off (HSE06's 2%), at worst 31% high or 66% low, and the top frequency 3%. Across 120 crystals, r²SCAN's static permittivity was typically 4% off below 20, and 21% above. Our DFT code gives the electrons' response and force constants. A repeat uses VASP. Our own scripts take slopes where runs give only forces or Berry phases, impose symmetry and sum rules, find the modes, and apply Gonze and Lee's formulas."}, "notes": ["Our DFT code calculated the response to a field and the vibrations at Γ by perturbation theory in PBE0, for the relaxed crystal."], "structure": {"cell": {"a": 5.807}, "sites": [["Sr", "4a", 0, 0, 0], ["F", "8c", 0.25, 0.25, 0.25]], "relaxed_in": "PBE0", "starting_structure": "a measured one from the Crystallography Open Database"}, "values": {"electronic_permittivity": 2.09, "static_permittivity": 7.1, "refractive_index": 1.446, "birefringence": 0, "lowest_optical_vibration_at_Γ_in_cm⁻¹": 208, "highest_vibration_at_Γ_without_the_longitudinal_shift_in_cm⁻¹": 281, "highest_vibration_at_Γ_with_the_longitudinal_shift_in_cm⁻¹": 383}, "notes_on_the_results": {"notes": ["Electronic permittivity ε∞, with the ions held: 2.09. Well below the gap and above the vibrations, the mean gives a refractive index of 1.446.", "Born charges in e, as means over directions: Sr +2.39, F −1.19.", "Static permittivity, with the ions free and the cell held: 7.09. The ions' part comes from the vibration at 208 cm⁻¹, whose kinetic energy is 70% F and 30% Sr.", "Optical vibrations at Γ, without the longitudinal shift, in cm⁻¹: 208* (×3), 281 (×3). Those marked * are infrared-active. The lowest one's kinetic energy is 70% F and 30% Sr, and the highest one's 100% F. With the field that a long polar wave brings, the highest frequency in any direction is 383 cm⁻¹, and that vibration's kinetic energy is 70% F and 30% Sr."]}, "run_times": {"this_calculation": ["Our DFT code, PBE0 DFPT Γ-point phonons with their ground state (3 atoms, 6×6×6 k-mesh): 18 s on 16 vCPUs (Intel Xeon).", "Our DFT code, PBE0 single point (3 atoms, 4×4×4 k-mesh): 2 s on 16 vCPUs (Intel Xeon).", "Our DFT code, PBE0 DFPT permittivity and Born charges with their ground state (3 atoms, 4×4×4 k-mesh): 4 s on 16 vCPUs (Intel Xeon).", "Together these used 6.4 vCPU-minutes."]}}